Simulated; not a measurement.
{"formula": "BiAs2S4", "space_group": "P1", "property": "large polarons", "method": {"name": "r²SCAN+rVV10, by Fröhlich's model and Feynman's solution of it, from the band masses, the Born charges and the vibrations at Γ, with the response to a field in r²SCAN", "program": "dft", "known_error": "In our tests on six simple semiconductors and halides, the electrons' coupling lay within 20% of the value that follows from measurements in five (listed by Devreese, arXiv:cond-mat/0004497) and was half of it in CuCl (whose measured phonon we took from memory), and holes, edges of d or f bands and compounds of Pb, Bi or Po weren't tested."}, "notes": ["Spin–orbit coupling is left out. Where an edge is made of the levels of Bi or As, other than s levels, it can change that carrier's mass severalfold, and the other values change with the mass.", "Masses are in electron masses, at the polar phonons' energy from each band edge, and α is the Fröhlich coupling. The model leaves out short-range forces, which can trap a carrier whatever its α.", "Here k is in the reciprocal vectors of the cell that is given.", "The remaining notes are on the crystal's structure and ground state.", "Without spin–orbit coupling, the gap in r²SCAN+rVV10 of a compound of Pb, Bi or Po can be far wider than the real one, as it is in PbTe and Bi₂Te₃.", "With spin–orbit coupling a gap in r²SCAN+rVV10 is usually too narrow, so it needn't be nearer the real one than the gap without."], "caution": "Some of these results are doubtful; see the notes after them.", "values": {"electron_frohlich_coupling": null, "electron_polaron_binding_meV": null, "electron_polaron_mass_m_e": null, "hole_frohlich_coupling": 1.73, "hole_polaron_binding_meV": 37, "hole_polaron_mass_m_e": 1.4, "mean_longitudinal_polar_phonon_meV": 21}, "structure": {"cell": {"a": 7.033, "b": 7.358, "c": 7.817, "alpha": 98.87, "beta": 109.88, "gamma": 108.39}, "sites": [["Bi", "1a", 0, 0, 0], ["Bi", "1a", 0.2053, 0.4585, 0.7309], ["As", "1a", 0.1472, 0.7736, 0.4078], ["As", "1a", 0.626, 0.3143, 0.3332], ["As", "1a", 0.6443, 0.2437, 0.8476], ["As", "1a", 0.6498, 0.6596, 0.4596], ["S", "1a", 0.2532, 0.7986, 0.1764], ["S", "1a", 0.3595, 0.2219, 0.5792], ["S", "1a", 0.3915, 0.2979, 0.0425], ["S", "1a", 0.5547, 0.9369, 0.8821], ["S", "1a", 0.8205, 0.8031, 0.2839], ["S", "1a", 0.863, 0.1572, 0.693], ["S", "1a", 0.9212, 0.6924, 0.7318], ["S", "1a", 0.9773, 0.4051, 0.3378]], "relaxed_in": "r²SCAN+rVV10", "starting_structure": "a calculated one from the Alexandria database"}, "ground_state": {"method": "r²SCAN+rVV10", "program": "dft", "energy_above_hull_meV_per_atom": 90, "magnetic_order": "none"}, "notes_on_the_results": {"notes": ["ε∞ is 9.54 and ε₀ is 26.4, and 1/ε∞ − 1/ε₀, as a mean over directions, is 0.0649. The longitudinal polar modes that screen most lie between 8 and 44 meV. One mean stands for them only roughly.", "Electrons, at a point near k = (0.28, −0.56, 0.27): the conductivity mass is 0.77, and α uses ⟨√m⟩² = 0.90. Summed over the polar modes, α is 1.63, and with a mean phonon of 21 meV the length √(ħ/2mω) is 14.1 Å. The polaron is bound by 35.5 meV, and its mass is 1.1. With the band's anisotropy, the coupling adds to the polaron's mass, to first order, as α = 2.07 would in a round band. By direction and band, the masses run from about 0.35 to 1.9 or more, so one mass stands for them only roughly. None of these numbers for the electrons counts as a value, since in r²SCAN+rVV10 another valley at a point near k = (−0.4, 0.02, 0.22), or a flat stretch of the band, lies within 0.05 eV of their edge, and the model leaves that out.", "Holes, at a point near k = (0, −0.44, 0.33): the conductivity mass is 1.0, and α uses ⟨√m⟩² = 0.99. Summed over the polar modes, α is 1.73, and with a mean phonon of 21 meV the length √(ħ/2mω) is 13.5 Å. The polaron is bound by 37.4 meV, and its mass is 1.4. Another valley at a point near k = (0.23, 0.17, −0.17), 0.06 eV further from the gap, is left out.", "Each band within 0.12 eV of an edge is calculated out to 0.4 Å⁻¹ from it, and interpolated smoothly between the calculated directions. The conductivity mass is from the carriers' mean squared speed in those bands, by Boltzmann's weights. Their kT is set to two fifths of the phonons' energy, so that a parabolic band's current would be carried at that energy.", "For the coupling and the range of masses, a band is taken as a parabola in each direction, which understates α and the polaron's mass where it flattens further out. Where it doesn't reach the phonons' energy, the parabola is fitted where it comes nearest to that, and is rough. In the coupling, a split-off band counts by its Boltzmann factor at 300 K, or is left out if it's over 0.04 eV away and flat in some direction. A polaron's mass is the conductivity mass times the factor that Feynman's whole solution gives for the ellipsoid that best fits its band.", "With so narrow a calculated gap, ε∞ and a light band's mass can be far off, and the polarons' values with them."]}, "run_times": {"this_property": ["r²SCAN+rVV10 finite-difference Γ-point phonons with their ground state (14 atoms, 48 k-points): 17 s on one H100 GPU.", "r²SCAN DFPT permittivity and Born charges with their ground state (14 atoms, 48 k-points, further k-points of its own for the field's response): 74 s on 16 vCPUs (AMD EPYC).", "r²SCAN+rVV10 single point with band energies, 2 runs (14 atoms, 36 k-points, bands at 393 k-points): 4 s each on one H100 GPU.", "r²SCAN+rVV10 single point with band energies, 7 runs (14 atoms, 36 k-points): from 13 s to 98 s (both of those: bands at 15 k-points) on 4 vCPUs, summing to 4.4 min.", "Together these used 37 vCPU-minutes and 25 s of an H100."]}}